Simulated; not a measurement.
{"step": "Ru(hfac)2(CO)2* + H* → Ru(hfac)(CO)2* + Hhfac*", "covered_by": "H*, 8 in the cell, or 5.0 a nm²", "abbreviations": {"Hhfac": "hexafluoroacetylacetone (enol), C5H2O2F6", "hfac": "hexafluoroacetylacetonate, C5HO2F6"}, "face": "Ru(0001)", "about": "Part of a network of reactions for the thermal atomic layer deposition of Ru on itself. The slab was cut from the crystal at rev-vdW-DF2's lattice (a = 2.711, c = 4.276 Å), and is 6.4 Å thick, with its lowest 50% of atoms held. In rev-vdW-DF2's tests of this slab with Cl, CO and an adatom, a finer k-mesh than the energies' moved an energy of adsorption by up to 0.01 eV (0.5%), a wider cell (where the site was the same) by 0.01 eV (0.6%), and more held layers by 0.07 eV (3.3%), where the percentages are of those energies' mean size.", "method": "Plane-wave PAW DFT in our DFT code. rev-vdW-DF2 made the structures and vibrations, from starts that learned potentials proposed, and r²SCAN+rVV10, optB88-vdW and RPBE are single points on those structures. optB88-vdW is close kin to rev-vdW-DF2, so their agreement shows little. RPBE has no dispersion, so it binds large fragments too weakly, to the slab and to each other. A star marks what is adsorbed. Energies are electronic, with no zero-point energy unless they say so. PET-MAD ran with D3 dispersion. The slab is Ru100, with its lowest 50 atoms held, in a cell of 1.59 nm² by 27.5 Å, with a dipole correction. Its k-mesh is 2×2 shifted for structures and 3×3 shifted for energies, which are extrapolated from a Gaussian smearing of 0.2 eV. Each energy had a search for lower electronic states. rev-vdW-DF2's also tested for a magnet, and the other methods have spin only where it found one. In a bond or a structure the slab's atoms are marked (s) and the layer's (l), and z is from the slab's highest atom under the layer alone. Atoms count as bonded within 1.22 times the sum of their covalent radii plus 0.1 Å, and hollows of different stacking aren't told apart. Wavenumbers are with the slab held still, so by the reduced mass the stretch of a bond to one of its atoms is too low, by up to about half where that atom is much the lighter. The layer is held still too, so the stretch of a heavy atom's bond to one of its light atoms can be several times too low. The layer's copies are spectators, and whatever the equation names is added to them. Every structure has that same count, which stay whole on the slab but are arranged anew, and its energy is taken against the layer alone, as its own search arranged it, which needn't be the lowest way. What is added can squeeze the spectators into the rest of a small cell, which can cost more than on a wide face at this coverage. Only a metal atom that is added, bare or in a complex, may bond to spectators, and not if one of its ligands is their like. Any other bond to one counts as another species, and so as another step. Whether such a layer would form, or last at a process's temperature, isn't tested here. Each reactant and product is at its lowest found, in a cell of its own with the whole layer. But Ru(hfac)2(CO)2* was sought by landing the free molecule, so a lower form may lie behind a barrier. A path may pass through such a form, and the values still count from the given one.", "the_layer_alone_in_rev-vdW-DF2": {"copies_by_their_bonds": {"H to 3 Ru": 8}}, "search": "The learned potential PET-MAD began 32 scans, tried tops in 80 further arrangements of the spectators, and refined the lowest. DFT tried 1 of its lowest paths, and a lower one may exist. Moves between sites, of the spectators too, are taken to be faster than the step.", "known_errors": ["Against 15 barriers of small molecules on Ru, Rh, Ir and NiAl, derived from measurements (three are those of functionals that match molecular beams, one of them RPBE), the mean absolute error was 0.41 eV (46% of the mean size) in rev-vdW-DF2, 0.50 (55%) in r²SCAN+rVV10, 0.35 (39%) in optB88-vdW and 0.16 (18%) in RPBE. On average rev-vdW-DF2 put the 7 from the gas 0.56 eV (77%) too low, the 5 splittings on the surface 0.29 eV (31%) too low and the 3 recombinations 0.28 eV (22%) too high. In rev-vdW-DF2, 29 differences between them of over 0.2 eV (0.87 on average) were 58% off, and 86% had the right sign. So rev-vdW-DF2 missed our pass mark (0.2 eV and 25%, with differences under 50% off and 85% right in sign). RPBE met it. Trends between faces are barely tested. No measured case had a halogen, a precursor or a large ligand, or was on Mo or a silicide.", "In all 26 whole reactions that were checked against tabulated enthalpies (of metal halides, carbonyls and RuO₄), all four methods put the way from the gaseous precursor to the film too far uphill, by a mean 1.6 to 1.9 eV a molecule (47% to 57% of the mean size). Their spread doesn't show this error, and how it's shared among the steps is unknown.", "That check is of clean faces. Among spectators only two values were checked, water's binding among O on Ru and CO's barrier to burning among O on Rh (with 0.44 of a layer, against the measured 0.5), and the mean absolute error was 0.18 eV (20% of the mean size) in rev-vdW-DF2, 0.33 (37%) in r²SCAN+rVV10, 0.18 (21%) in optB88-vdW and 0.27 (30%) in RPBE. These are too few for a pass.", "A lower arrangement may exist. A fragment that is no step's reactant has seldom had such a start.", "It found one for 1 of the 2 that had none.", "In 14 random cases with no spin in the narrower cells, VASP's r²SCAN+rVV10 gave the saddles' heights over their two ends within 0.008 eV of this program's on average (1.0% of their mean size), and 0.04 eV at worst."], "outcome": "The top is a saddle that was converged on DFT's forces, with a negative curvature along its mode. DFT relaxations from its two sides gave the structures before and after it. Those could stop at 0.05 eV/Å, so either may be a shelf and no true minimum. It's the highest point of a path of several stages, not all of which DFT followed. ", "top_above_the_reactants_eV": {"covered": {"rev-vdW-DF2": 1.03, "r²SCAN+rVV10": 1.33, "optB88-vdW": 1.2, "RPBE": 0.29, "range": "1.04 eV, 108% of their mean size (0.30 eV without RPBE)"}}, "rates": {"about": "By transition-state theory, at kT/h over the highest in free energy of the top and the two sides, with no tunnelling, diffusion or count of equivalent paths. Where two fragments meet, a constant is per site, and is to be multiplied by both coverages. The adsorbate's atoms vibrate harmonically on a rigid slab, with imaginary modes and those under 50 cm⁻¹ raised to that, which understates the entropy of what is loosely bound. They leave out the layer's own vibrations and the entropy of its arrangements. The products apart have no energy here, so no rise to them is counted.", "°C": [200, 300, 400], "forward": {"rev-vdW-DF2_zero_point_change_to_the_top_eV": -0.03, "rev-vdW-DF2_prefactor_over_the_top_at_300_°C_per_s": "5.9e+13", "log10_rate_constant_per_s": {"rev-vdW-DF2": [3.0, 5.0, 6.4], "r²SCAN+rVV10": [-0.2, 2.3, 4.1], "optB88-vdW": [1.3, 3.5, 5.1], "RPBE": [10.9, 11.5, 11.9], "range": [11.1, 9.2, 7.8], "range_without_RPBE": [3.2, 2.7, 2.3]}}}, "in_rev-vdW-DF2": {"apart": {"Ru(hfac)2(CO)2*": "O to 1 Ru (×3); C to 1 Ru (×5)", "H*": "H to 3 Ru"}, "along_the_path": {"before": {"eV_against_the_top_on_the_structures_mesh": -0.58, "parting_Ru1–O25_Å": 2.2, "forming_O25–H34_Å": 3.4, "bonded": "Ru to 2 Ru; C to 3 Ru; O to 1 Ru (×3); C to 1 Ru (×3); H to 3 Ru"}, "top": {"eV_against_the_top_on_the_structures_mesh": 0.0, "parting_Ru1–O25_Å": 2.24, "forming_O25–H34_Å": 3.19, "bonded": "Ru to 3 Ru; C to 3 Ru; O to 1 Ru (×2); C to 1 Ru (×3); O to 2 Ru; H to 3 Ru"}, "after": {"eV_against_the_top_on_the_structures_mesh": -0.42, "parting_Ru1–O25_Å": 2.69, "forming_O25–H34_Å": 3.26, "bonded": "Ru to 3 Ru; C to 2 Ru; O to 1 Ru (×2); C to 1 Ru (×4); O to 2 Ru; H to 3 Ru"}}, "at_the_top": {"bonds_to_the_slab_Å": {"Ru1–Ru(s)": [2.76, 2.81, 2.93], "C2–Ru(s)": [2.02, 2.22, 2.37], "O3–Ru(s)": [2.18], "O20–Ru(s)": [2.08], "C21–Ru(s)": [2.2], "C22–Ru(s)": [2.28], "C24–Ru(s)": [2.17], "O25–Ru(s)": [2.17, 2.37], "H34–Ru(s)": [1.88, 1.89, 1.89]}, "own_bonds_Å": {"Ru1–C2": 2.03, "C2–O3": 1.25, "Ru1–C4": 1.87, "C4–O5": 1.16, "Ru1–O6": 2.12, "O6–C7": 1.27, "C7–C8": 1.4, "C8–C10": 1.39, "Ru1–O11": 2.11, "C10–O11": 1.27, "C10–C12": 1.54, "C12–F13": 1.35, "C12–F14": 1.35, "C12–F15": 1.35, "C7–C16": 1.54, "C16–F17": 1.35, "C16–F18": 1.35, "C16–F19": 1.35, "O20–C21": 1.35, "C21–C22": 1.45, "C22–C24": 1.48, "Ru1–O25": 2.24, "C24–O25": 1.41, "C24–C26": 1.53, "C26–F27": 1.36, "C26–F28": 1.36, "C26–F29": 1.35, "C21–C30": 1.53, "C30–F31": 1.34, "C30–F32": 1.39, "C30–F33": 1.35}, "bader_charge_e": -1.96, "bader_charges_e": {"Ru1": 1.01, "C2": 0.44, "O3": -1.05, "C4": 0.94, "O5": -1.09, "O6": -1.05, "C7": 0.81, "C8": -0.0, "C10": 0.81, "O11": -1.05, "C12": 1.78, "F13": -0.61, "F14": -0.61, "F15": -0.62, "C16": 1.78, "F17": -0.62, "F18": -0.62, "F19": -0.62, "O20": -1.0, "C21": 0.54, "C22": -0.12, "C24": 0.4, "O25": -1.01, "C26": 1.73, "F27": -0.62, "F28": -0.64, "F29": -0.64, "C30": 1.71, "F31": -0.61, "F32": -0.63, "F33": -0.64}, "work_function_eV": {"the_layer_alone": 5.3, "with_it": 5.43}, "wavenumbers_cm-1": "84i 18 23 26 29 47 51 54 62 65 68 74 84 87 93 100 107 117 119 133 137 157 170 181 197 201 222 234 245 251 254 265 304 306 311 332 341 355 364 365 376 387 393 409 442 451 460 469 480 490 494 501 509 511 544 558 564 569 580 613 633 651 672 700 717 719 744 751 751 770 793 808 810 871 932 936 965 1013 1043 1075 1085 1096 1101 1105 1122 1124 1132 1149 1151 1169 1197 1201 1260 1276 1391 1408 1431 1518 1572 1951 3045 3168", "to_the_nearest_spectators_Å": ["C2–H(l) 2.54", "H34–H(l) 2.76", "H34–H(l) 2.76"]}}, "notes": ["Some of the clean face's values are from a cell of another width.", "The clean face's top is no saddle."], "run_times": ["a search for a fragment's layers with the learned potential PET-MAD (138 atoms): 2,236 s on 16 vCPUs (AMD EPYC).", "anneals by molecular dynamics, and relaxations with a learned potential, and not DFT (108 atoms): 97 s on one shared H100.", "relaxations with a learned potential, and not DFT (108 atoms): 1 s on one shared H100.", "rev-vdW-DF2 relaxation of a slab in our DFT code, 5 runs (108 atoms): 61 to 424 s each on 16 vCPUs (AMD EPYC, Intel Xeon).", "rev-vdW-DF2 single point on a slab in our DFT code, with a search for lower electronic states, 3 runs (108 atoms): 52 to 972 s each on 16 vCPUs (AMD EPYC).", "a search for a fragment's poses with the learned potential PET-MAD (133 atoms): 2,227 s on 16 vCPUs (AMD EPYC).", "a search for a step's saddles with the learned potential PET-MAD, 2 runs (134 to 142 atoms): 3,946 to 9,322 s each on 16 vCPUs (Intel Xeon).", "a search for a fragment's poses among spectators with the learned potential PET-MAD (141 atoms): 2,308 s on 16 vCPUs (Intel Xeon).", "rev-vdW-DF2 search for a saddle and its ends in our DFT code, with the learned potential PET-MAD choosing the steps (142 atoms): 3,091 s on 16 vCPUs (Intel Xeon).", "r²SCAN+rVV10 single point on a slab in our DFT code, with a search for lower electronic states, 2 runs (108 to 142 atoms): 416 to 2,876 s each on 16 vCPUs (AMD EPYC, Intel Xeon).", "optB88-vdW single point on a slab in our DFT code, with a search for lower electronic states, 2 runs (108 to 142 atoms): 87 to 357 s each on 16 vCPUs (AMD EPYC, Intel Xeon).", "RPBE single point on a slab in our DFT code, with a search for lower electronic states, 2 runs (108 to 142 atoms): 66 to 395 s each on 16 vCPUs (AMD EPYC, Intel Xeon).", "a run of our DFT code that needed more memory (142 atoms): 396 s on 16 vCPUs (AMD EPYC).", "rev-vdW-DF2 single point on a slab in our DFT code, with a search for lower electronic states (142 atoms): 565 s on 32 vCPUs (AMD EPYC).", "rev-vdW-DF2 force constants of an adsorbate by finite differences in our DFT code, 6 runs (142 atoms): 1,208 to 1,857 s each on 16 vCPUs (AMD EPYC, Intel Xeon)."]}